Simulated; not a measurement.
{"formula": "Y6ZnIn2", "space_group": "P-62m", "property": "magnetic ground state among collinear orders", "method": {"name": "r²SCAN", "program": "dft", "known_error": "On metals with no moment on V to Ni or in an f shell in our tests, it told rightly whether a magnet has a net moment or is an antiferromagnet in 4 of 7, gave moments to 7 of 18 that have no magnetic order, and made weak magnets' moments several times too large. Its competing phases and elements may have used any of our builds. Put on one zero, their energies agreed within 0.13 meV per atom in nine of ten, but about one magnetic run in fifty ended in another state."}, "notes": ["The moments are spins alone, and a site's is that within a sphere whose radius is about 0.4 of its atom's shortest bond.", "A label such as Y1 counts that element's sites, in the structure's order.", "The polarisation is averaged over about 0.1 eV.", "r²SCAN can give a metal moments that are too large, or that the real one lacks, and can choose the wrong order."], "caution": "Some of these results are doubtful; see the notes after them.", "structure": {"cell": {"a": 8.682, "c": 3.936}, "sites": [["Y", "3f", 0.4017, 0, 0], ["Y", "3g", 0.7483, 0, 0.5], ["Zn", "1a", 0, 0, 0], ["In", "2d", "1/3", "2/3", 0.5]], "relaxed_in": "r²SCAN", "starting_structure": "a calculated one from the Alexandria database"}, "values": {"magnetic_order": "ferromagnetic", "kind_of_order_is_decided_in_this_method": true, "net_moment_μB_per_formula_unit": 4.23, "magnetisation_T": 0.19, "site_moments_μB": {"Y1": 0.35, "Y2": 0.25, "Zn": -0.06, "In": -0.08}, "spin_polarisation_at_fermi_level_percent": 56, "list_of_orders": [{"order": "parallel spins", "energy_meV_per_magnetic_atom": 0}, {"order": "spins opposed in 2/3 of the Y2–Y2 pairs at 5.73 Å (0.3 μB on only 2/3 of the Y)", "energy_meV_per_magnetic_atom": 29}, {"order": "parallel spins (0.3 μB on only 1/6 of the Y)", "energy_meV_per_magnetic_atom": 49}, {"order": "parallel spins (0.1 μB on Y)", "energy_meV_per_magnetic_atom": 59}]}, "ground_state": {"method": "r²SCAN", "program": "dft", "energy_above_hull_meV_per_atom": 0}, "notes_on_the_results": {"notes": ["By their coarse meshes of k-points, the list's energies can be several meV off.", "This is the lowest state found from seven collinear starts. The list's distances and energies, per Y, are from rougher runs with fewer k-points, on the structure relaxed from parallel spins. With the two compared states relaxed and with the full k-points, the best other state lies 30 meV per Y higher. The list leaves out the state without moments, which lies at +94."]}}